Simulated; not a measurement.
{"formula": "La4MgIr", "space_group": "F-43m", "property": "surface energy and work function", "of": {"face": "(1 1 0)", "terminations": ["La6Mg2Ir2, with Mg at 1.59 Å beneath it as cut", "Mg, with 5 La at 0.35 Å beneath it as cut"]}, "method": {"name": "r²SCAN on a slab", "program": "dft", "known_error": "In our r²SCAN tests, work functions were 0.2 eV too low on average and up to 0.7 (37 faces of 16 crystals), and five elements' mean surface energies within 21% of measurement; compounds' are untested."}, "notes": ["The surface stress is rough: in our test on one face of a metal, it went from 0.8 to 1.9 N/m with the mesh and the thickness.", "The cut breaks 19.7 La–La (3.65 to 3.88 Å), 6.8 La–Ir (2.95 to 3.65 Å), 6.8 La–Mg (3.52 to 3.72 Å) and 2.0 Mg–Mg (3.17 Å) bonds per nm², for the two new faces together.", "The slab's two sides differ, so its energy and stress are their means, and any pair of numbers is in the order of the terminations.", "The slab is bare and stoichiometric. A learned potential (PET-OMat) chose its cut and starting positions, from which r²SCAN relaxed it, with its middle held. A reconstruction may have been missed, and no other thickness was tried.", "The values leave out spin–orbit coupling."], "caution": "Some of these results are doubtful; see the notes after them.", "values": {"mean_surface_energy_J_per_m2": 0.87, "work_function_eV": [2.7, 2.83], "mean_tensile_surface_stress_averaged_over_directions_N_per_m": 0.6, "outer_atoms_move_out_from_slab_middle_A": [{"La": {"least": -0.17, "greatest": 0.59}, "Mg": -0.1, "Ir": -0.54}, {"Mg": -0.06}]}, "structure": {"cell": {"a": 14.417}, "sites": [["La", "16e", 0.0949, 0.0949, 0.0949], ["La", "24f", 0.3098, 0, 0], ["La", "24g", 0.5615, 0.25, 0.25], ["Mg", "16e", 0.3278, 0.3278, 0.3278], ["Ir", "16e", 0.891, 0.891, 0.891]], "relaxed_in": "r²SCAN", "starting_structure": "a calculated one from the Materials Project", "slab": {"atoms": 72, "thickness_A": 15.3, "surface_cell": {"a": 10.19, "b": 14.42, "gamma": 90.0}}}, "ground_state": {"method": "r²SCAN", "program": "dft", "energy_above_hull_meV_per_atom": 0, "magnetic_order": "none"}, "notes_on_the_results": {"notes": ["Relaxing moves La atoms by up to 1.7 Å, so the values are of a face that has rearranged, and may no longer end as it was cut."]}, "run_times": {"this_property": ["The learned potential PET-OMat, first guess at the structure, which DFT may not use (24 atoms): 10 s on 4 vCPUs (AMD EPYC).", "The learned potential PET-OMat, screening and relaxations of candidate slabs, 3 runs (at most 112 atoms): from 38 s (1 face) to 2.1 min (8 faces) on 16 vCPUs, summing to 4.1 min.", "r²SCAN relaxation in a fixed cell, 4 runs (cell with vacuum): from 2.7 min (48 atoms, 16 k-points, 6 steps) to 9.5 min (72 atoms, 12 k-points, 8 steps) on 16 vCPUs (Intel Xeon), summing to 22 min.", "r²SCAN single point, 8 runs: from 1.7 min (48 atoms, 36 k-points, cell with vacuum) to 9.1 min (96 atoms, 18 k-points, cell with vacuum) on 16 vCPUs, summing to 43 min.", "r²SCAN relaxation in a fixed cell, unfinished (96 atoms, 12 k-points, cell with vacuum): 6.3 h on 16 vCPUs (Intel Xeon).", "Together these used 118 vCPU-hours.", "These runs were for 5 cuts of its faces together."]}}